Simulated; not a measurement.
{"formula": "Lu2S3", "space_group": "R-3c", "property": "large polarons", "method": {"name": "r²SCAN, by Fröhlich's model and Feynman's solution of it, from the band masses, the Born charges and the vibrations at Γ", "program": "dft", "known_error": "In our tests on six simple semiconductors and halides, the electrons' coupling lay within 20% of the value that follows from measurements in five (listed by Devreese, arXiv:cond-mat/0004497) and was half of it in CuCl (whose measured phonon we took from memory), and holes, edges of d or f bands and compounds of Pb, Bi or Po weren't tested."}, "notes": ["Masses are in electron masses, at the polar phonons' energy from each band edge, and α is the Fröhlich coupling. The model leaves out short-range forces, which can trap a carrier whatever its α.", "Here k is in the reciprocal vectors of the cell that is given.", "The remaining notes are on the crystal's structure and ground state.", "A real form can lie above another if it is made at high pressure or temperature. DFT can also misrank two forms, as r²SCAN puts rutile above anatase, and hcp Co above bcc.", "The gap in r²SCAN is typically 20 to 30% too narrow, by our tests."], "structure": {"cell": {"a": 6.715, "c": 18.195}, "sites": [["Lu", "12c", 0, 0, 0.1512], ["S", "18e", 0.3045, 0, 0.25]], "relaxed_in": "r²SCAN", "starting_structure": "a calculated one from the Materials Project"}, "values": {"electron_frohlich_coupling": null, "electron_polaron_binding_meV": null, "electron_polaron_mass_m_e": null, "hole_frohlich_coupling": 1.74, "hole_polaron_binding_meV": 68, "hole_polaron_mass_m_e": 1.2, "mean_longitudinal_polar_phonon_meV": 38}, "ground_state": {"method": "r²SCAN", "program": "dft", "energy_above_hull_meV_per_atom": 16, "magnetic_order": "none"}, "notes_on_the_results": {"notes": ["ε∞ is 5.79 and ε₀ is 14.9, and 1/ε∞ − 1/ε₀, as a mean over directions, is 0.106. The longitudinal polar modes that screen most lie between 23 and 42 meV.", "Electrons, at a point near k = (0.28, 0.33, 0.11): the conductivity mass is 0.93, and α uses ⟨√m⟩² = 1.0. Summed over the polar modes, α is 2.04, and with a mean phonon of 38 meV the length √(ħ/2mω) is 9.9 Å. The polaron is bound by 79.7 meV, and its mass is 1.5. With the band's anisotropy, the coupling adds to the polaron's mass, to first order, as α = 2.39 would in a round band. By direction and band, the masses run from about 0.52 to 3.3 or more, so one mass stands for them only roughly. The conductivity mass and the polaron's mass are unsure, since they depend on how the band is interpolated and averaged between the calculated directions. None of these numbers for the electrons counts as a value, since in r²SCAN another valley at a point near k = (0, 0.46, 0.54), or a flat stretch of the band, lies within 0.05 eV of their edge, and the model leaves that out.", "Holes, at Γ: the conductivity mass is 0.89, and α uses ⟨√m⟩² = 0.75, over 3 bands. Summed over the polar modes, α is 1.74, and with a mean phonon of 38 meV the length √(ħ/2mω) is 11.6 Å. The polaron is bound by 67.8 meV, and its mass is 1.2. The bands' mixing, which is left out, would make the polaron heavier. By direction and band, the masses run from about 0.26 to 1.8 or more, so one mass stands for them only roughly.", "Each band within 0.12 eV of an edge is calculated out to 0.4 Å⁻¹ from it, and interpolated smoothly between the calculated directions. The conductivity mass is from the carriers' mean squared speed in those bands, by Boltzmann's weights. Their kT is set to two fifths of the phonons' energy, so that a parabolic band's current would be carried at that energy.", "For the coupling and the range of masses, a band is taken as a parabola in each direction, which understates α and the polaron's mass where it flattens further out. Where it doesn't reach the phonons' energy, the parabola is fitted where it comes nearest to that, and is rough. In the coupling, a split-off band counts by its Boltzmann factor at 300 K, or is left out if it's over 0.04 eV away and flat in some direction. A polaron's mass is the conductivity mass times the factor that Feynman's whole solution gives for the ellipsoid that best fits its band.", "The remaining notes are on the crystal's structure and ground state.", "The crystal lies 16 meV per atom above another structure of this formula, one built by analogy with a form of Sc₂S₃, in space group Fddd."]}, "run_times": {"this_property": ["r²SCAN DFPT Γ-point phonons, permittivity and Born charges with their ground state (10 atoms, 50 k-points, further k-points of its own for the field's response): 30 s on 16 vCPUs (AMD EPYC).", "r²SCAN single point with band energies (10 atoms, 50 k-points, bands at 393 k-points): 20 s on 16 vCPUs (AMD EPYC).", "r²SCAN single point with band energies, 4 runs (10 atoms, 50 k-points): from 7 s (bands at 1 k-point) to 15 s (bands at 56 k-points) on 4 vCPUs (AMD EPYC), summing to 40 s.", "r²SCAN single point with band energies, 2 runs (10 atoms, 50 k-points): 11 s (bands at 6 k-points) and 12 s (bands at 15 k-points) on 4 vCPUs (Intel Xeon).", "Together these used 18 vCPU-minutes."]}}